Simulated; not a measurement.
{"material": "amorphous Al₉₂Sc₈ oxide", "nominal_atomic_percent": {"Al": 36.8, "O": 60.0, "Sc": 3.2}, "how_its_cells_were_made": "The learned potential PET-MAD-S 1.6 cooled 6 melts of about 100 atoms (starting temperature 3100 to 3300 K) at 69 to 73 K/ps, with its pressure corrected to DFT's, to 45% of their starting temperature, and then to 300 K in a few ps. VASP, in r²SCAN+rVV10 without spin, then relaxed each glass's atoms and volume at 0 K. Springs kept the hot anions from pairing. So fast a quench leaves more disorder than a real glass has, and the composition may really crystallise or unmix.", "cell": "Number 2 of 6. One cell's values scatter about the glass's.", "atoms_in_the_cell": {"Al": 37, "O": 60, "Sc": 3}, "structure": {"method": "A learned potential's quench, last relaxed in r²SCAN+rVV10 by our DFT code.", "cubic_cell_side_angstrom": 10.118, "positions_angstrom": {"Al": [[8.06, 6.16, 9.64], [6.86, 5.53, 1.97], [9.43, 9.36, 6.84], [5.36, 5.95, 7.91], [2.17, 2.96, 4.16], [3.2, 0.29, 4.98], [2.18, 0.1, 8.23], [5.6, 3.38, 1.02], [2.37, 2.42, 0.08], [7.17, 3.31, 8.59], [7.35, 1.33, 2.69], [4.21, 7.95, 3.95], [9.58, 3.4, 3.43], [8.58, 2.29, 6.04], [0.07, 4.86, 6.15], [0.93, 1.87, 6.69], [1.76, 5.62, 4.24], [0.37, 8.33, 3.92], [2.51, 9.48, 1.99], [7.41, 9.08, 4.35], [4.89, 1.45, 8.56], [9.16, 3.65, 0.68], [0.37, 5.99, 1.49], [0.49, 1.33, 1.91], [4.05, 1.56, 2.2], [6.96, 8.98, 8.68], [7.6, 6.99, 6.76], [4.78, 5.36, 5.27], [9.42, 1.08, 9.24], [3.62, 5.65, 2.22], [7.31, 4.82, 5.0], [4.79, 8.99, 6.93], [2.56, 5.45, 9.44], [5.87, 8.89, 1.81], [3.28, 3.59, 7.24], [9.14, 9.05, 1.73], [0.87, 8.03, 9.61]], "O": [[0.47, 4.41, 4.51], [0.7, 2.72, 0.67], [9.75, 0.23, 0.61], [7.13, 2.58, 6.95], [4.21, 6.14, 9.28], [3.38, 8.86, 8.09], [9.87, 3.27, 6.83], [4.08, 5.11, 6.89], [5.86, 7.71, 7.71], [8.58, 2.62, 9.37], [3.82, 2.91, 1.04], [4.14, 7.48, 1.95], [2.17, 3.05, 5.98], [0.76, 2.12, 3.57], [2.66, 4.38, 3.28], [7.43, 9.84, 1.9], [3.86, 7.9, 5.8], [1.58, 6.69, 8.68], [6.86, 5.11, 8.56], [9.66, 4.62, 2.18], [6.24, 6.02, 6.05], [5.16, 4.97, 1.76], [7.26, 5.75, 3.59], [9.54, 5.26, 9.96], [3.8, 6.2, 4.06], [2.55, 3.79, 8.84], [0.66, 9.57, 2.64], [2.85, 9.13, 3.78], [3.52, 1.76, 3.98], [1.03, 6.82, 3.19], [2.17, 0.5, 6.4], [8.78, 8.42, 3.45], [4.82, 0.1, 5.59], [5.76, 0.06, 7.97], [7.33, 4.07, 0.99], [0.74, 9.0, 8.11], [5.83, 2.1, 2.31], [5.92, 8.79, 0.02], [1.55, 5.9, 6.02], [0.88, 1.39, 8.42], [4.5, 2.38, 7.11], [7.89, 8.6, 6.02], [9.91, 7.63, 0.84], [8.64, 5.66, 6.14], [8.24, 3.3, 4.63], [5.9, 8.45, 3.62], [2.22, 8.76, 0.38], [8.43, 10.02, 8.32], [5.81, 2.63, 9.48], [8.84, 2.15, 2.23], [7.3, 6.84, 0.94], [9.62, 0.88, 6.1], [3.28, 1.15, 9.18], [7.25, 0.79, 4.41], [8.21, 7.46, 8.41], [4.39, 9.97, 1.82], [0.47, 8.44, 5.67], [2.16, 5.68, 1.03], [2.28, 1.1, 1.61], [5.62, 3.89, 4.87]], "Sc": [[5.7, 1.97, 5.5], [2.01, 7.67, 6.84], [4.08, 8.05, 9.96]]}}, "density": {"method": "The volume that VASP's r²SCAN+rVV10 gave after the learned potential's quench.", "known_error": "It was 4% from the measured density (root mean square) in 45 oxide glasses and dense films.", "g_per_cm3": 3.36}, "thermal_conductivity": {"method": "Calculated by the harmonic theory of Allen and Feldman, in r²SCAN+rVV10 without spin, by our plane-wave PAW DFT code. That relaxed the cell's atoms again at its volume, to 0.003 eV/Å, and found its force constants by perturbation theory, at 500 eV and Γ. They were interpolated to 4×4×4 wavevectors, with the long-ranged forces of the Born charges. A mode's diffusivity sums its couplings to the others by the heat flux, and we gave that sum's delta function a Gaussian's standard deviation of 1.5 meV, which is four spacings of the lower half of the modes. The modes have Bose–Einstein statistics, and the structure is frozen at every temperature. Anharmonicity, the long free paths of sound waves, any electrons' heat and a film's interfaces are left out.", "known_error": "It usually reads low, and it failed its check on films. For about 55 bulk oxide glasses at room temperature, it gave a median 0.8 of the measured value, and 0.65 to 1.1 for eight in ten. About a quarter of those were measured as diffusivities, which we multiplied by our own heat capacities. For 19 oxide and nitride films the median was 0.8 too, but that range was 0.5 to 1.6, and it predicted the changes between one laboratory's films no better than assuming none. In–Zn and In–Ga–Zn oxides read 0.45 to 0.75, and no oxide of Hf or Zr could be checked. Other temperatures are nearly unchecked, and the cold values can be much lower still, as Si₃N₄'s was at 100 K.", "at_300_k_w_per_m_k": 1.58, "along_x_y_and_z_at_300_k_w_per_m_k": [1.6, 1.56, 1.59], "by_temperature_w_per_m_k": {"100 K": 0.566, "150 K": 0.925, "200 K": 1.21, "250 K": 1.42, "300 K": 1.58, "400 K": 1.78, "500 K": 1.9, "600 K": 1.97}}, "dielectric_response": {"method": "Perturbation theory in r²SCAN+rVV10 by our DFT code, on a shifted 2×2×2 mesh, with the ions' part from the harmonic modes at Γ. One soft mode can dominate that part in a cell.", "known_error": "These weren't themselves checked against measurements. In 356 oxide cells both constants were a median 2% above those of a method in VASP, whose static constant erred by about 25% against measured oxides. That one was 1.6 to 1.8 times too high for five of nine films with much La or Zr, and only 0.4 to 0.6 of the four highest measured constants, those of Nb₂O₅, SrTa₂O₆, LaLuO₃ and a bismuth borate.", "electronic_dielectric_constant": 3.01, "static_dielectric_constant": 10.1, "mean_born_charges_e": {"Al": 2.81, "O": -1.91, "Sc": 3.5}}, "run_times": ["r²SCAN+rVV10 relaxation, perturbation theory with a field and Allen–Feldman sums in our DFT code (100 atoms): 420 s on 16 vCPUs (AMD EPYC)."]}